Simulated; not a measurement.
{"material": "amorphous ScYO₃ on GaAs", "family": "amorphous insulators on silicon, germanium and other cubic channels", "design": {"channel": "GaAs", "host": "Y", "guest": "Sc", "share": 0.5, "nitrogen": 0}, "what": "one periodic stack of amorphous ScYO₃ and GaAs(001), with two interfaces", "formula": "Ga48Sc26Y26As40O90", "method": "A stack is periodic, with two abrupt interfaces on GaAs(001), and has no native oxide, interlayer, hydrogen or fixed charge. Both of the channel's faces end in Ga. The insulator has just enough extra anions to take the electrons of the faces' cut bonds. The insulator was melted and quenched between the faces by the learned potential PET-MAD, with every mass set to 25 u, under restraints that keep the channel whole, its back bonds free of anions, the anions apart and the film unpolarised. Then r²SCAN relaxed it for up to about eight steps at one k-point, with the channel's inner planes held, and lined up the two sides by the potentials at their atoms. The insulator's edges are medians over 6 cells of the glass alone, which PET-MAD quenched and r²SCAN relaxed. They are from PBE0 with 1/ε∞ of exact exchange, in one snapshot of PET-MAD's zero-point and 300 K vibrations. The channel's edges are HSE06's at r²SCAN's lattice, with the valence edge raised as spin–orbit coupling raises r²SCAN's. The code is our DFT code, but for the channel's lattice and spin–orbit shift and the glass's ε∞, which are VASP's.", "check_against_measurements": {"summary": "This method failed its check, against internal photoemission from one group on 12 channels and photoemission from seven groups on silicon. Between channels, a change in the insulator's conduction edge over the channel's valence edge was 0.68 eV off (root mean square), where 0.5 was allowed and predicting no change gives 0.70. A change of insulator was 0.69 eV off for electrons, against 0.64, and 0.87 for holes, against 0.92. Without silica, both were about twice as far off as predicting no change. Against internal photoemission, the conduction edges of insulators other than silica lay 0.5 eV too low on silicon, on average, and 0.5 eV too high on germanium. Barriers for holes were 0.7 eV too high on average, and Al₂O₃'s and HfO₂'s on silicon 0.9 to 2.3 eV too high. Nine of the alloy channels weren't compared, SiGe among them. The channel's gap, which the barrier for electrons subtracts, is unchecked, as are the density, the permittivity and the bonds.", "properties": {}}, "caveats": ["The potential feels no long-range field, and it sets where the ions near the interface end up, and so the interface's dipole. Melting eight pairs again in r²SCAN moved their mean barriers by up to 0.7 eV, and the standard errors leave that out.", "A stack has a gap if r²SCAN gives it over 0.3 eV at its one k-point. The others are averaged in, and the mean is unsound if they are the majority.", "By our own rule, a cell is partly crystallised if its cations' strongest Bragg peak is over half a perfect crystal's. Glassy ones have 0.15 to 0.4 of it, and some lie between.", "The hybrid's gaps of these glasses can miss those of real films by about 2 eV either way. Silica's is 9.9 eV against a measured 8.9 (Afanas'ev and Stesmans, 2000)."], "this_stack": {"electron_barrier_ev": 2.064, "hole_barrier_ev": 2.585, "r2scan_gap_at_one_k_point_ev": 1.739}, "mean_of_all_stacks": {"electron_barrier_ev": 1.912, "hole_barrier_ev": 2.736, "percent_with_a_gap": 100.0}, "partly_crystallised": false, "strongest_bragg_peak_of_the_cations": 0.307, "mean_atom_of_the_channel_faces": {"bonds_to_insulator_anions": 1.938, "bonds_to_insulator_cations": 0.062, "bonds_along_the_face": 0.0, "share_with_under_four_bonds": 0.062}, "largest_force_left_ev_angstrom": 0.059, "quench_ps": 13.8, "structure_from_learned_potential": {"lattice_angstrom": [[11.336, 0.0, 0.0], [0.0, 11.336, 0.0], [0.0, 0.0, 31.649]], "sites_fractional": [["Ga", 0.9738, 0.9874, 0.4477], ["Ga", 0.2621, 0.2729, 0.4483], ["Ga", 0.0283, 0.5314, 0.4591], ["Ga", 0.2413, 0.7431, 0.4459], ["Ga", 0.5594, 0.0234, 0.4553], ["Ga", 0.7393, 0.2526, 0.444], ["Ga", 0.4616, 0.5005, 0.4567], ["Ga", 0.7742, 0.749, 0.4428], ["As", 0.126, 0.3877, 0.4061], ["As", 0.3854, 0.1212, 0.4113], ["As", 0.1235, 0.8819, 0.4037], ["As", 0.3749, 0.6288, 0.4031], ["As", 0.6143, 0.3915, 0.4077], ["As", 0.8737, 0.1296, 0.4023], ["As", 0.6361, 0.8776, 0.4029], ["As", 0.8897, 0.6134, 0.4041], ["Ga", 0.0048, 0.2556, 0.3595], ["Ga", 0.2567, 0.0052, 0.3608], ["Ga", 0.0037, 0.7506, 0.3588], ["Ga", 0.2496, 0.5023, 0.3579], ["Ga", 0.4996, 0.252, 0.3618], ["Ga", 0.7528, 0.0017, 0.3566], ["Ga", 0.5046, 0.7555, 0.3587], ["Ga", 0.7491, 0.4991, 0.3599], ["As", 0.125, 0.125, 0.3134], ["As", 0.375, 0.375, 0.3134], ["As", 0.125, 0.625, 0.3134], ["As", 0.375, 0.875, 0.3134], ["As", 0.625, 0.125, 0.3134], ["As", 0.875, 0.375, 0.3134], ["As", 0.625, 0.625, 0.3134], ["As", 0.875, 0.875, 0.3134], ["Ga", 0.0, 0.0, 0.2686], ["Ga", 0.25, 0.25, 0.2686], ["Ga", 0.0, 0.5, 0.2686], ["Ga", 0.25, 0.75, 0.2686], ["Ga", 0.5, 0.0, 0.2686], ["Ga", 0.75, 0.25, 0.2686], ["Ga", 0.5, 0.5, 0.2686], ["Ga", 0.75, 0.75, 0.2686], ["As", 0.125, 0.375, 0.2239], ["As", 0.375, 0.125, 0.2239], ["As", 0.125, 0.875, 0.2239], ["As", 0.375, 0.625, 0.2239], ["As", 0.625, 0.375, 0.2239], ["As", 0.875, 0.125, 0.2239], ["As", 0.625, 0.875, 0.2239], ["As", 0.875, 0.625, 0.2239], ["Ga", 0.0, 0.25, 0.1791], ["Ga", 0.25, 0.0, 0.1791], ["Ga", 0.0, 0.75, 0.1791], ["Ga", 0.25, 0.5, 0.1791], ["Ga", 0.5, 0.25, 0.1791], ["Ga", 0.75, 0.0, 0.1791], ["Ga", 0.5, 0.75, 0.1791], ["Ga", 0.75, 0.5, 0.1791], ["As", 0.125, 0.125, 0.1343], ["As", 0.375, 0.375, 0.1343], ["As", 0.125, 0.625, 0.1343], ["As", 0.375, 0.875, 0.1343], ["As", 0.625, 0.125, 0.1343], ["As", 0.875, 0.375, 0.1343], ["As", 0.625, 0.625, 0.1343], ["As", 0.875, 0.875, 0.1343], ["Ga", 0.0047, 0.9957, 0.0889], ["Ga", 0.2468, 0.253, 0.0885], ["Ga", 0.9943, 0.5068, 0.0886], ["Ga", 0.2505, 0.7531, 0.0891], ["Ga", 0.4946, 0.003, 0.0888], ["Ga", 0.7478, 0.2529, 0.0901], ["Ga", 0.5008, 0.4987, 0.089], ["Ga", 0.7522, 0.7487, 0.0873], ["As", 0.1289, 0.3904, 0.0454], ["As", 0.3609, 0.1191, 0.0406], ["As", 0.1228, 0.8692, 0.0424], ["As", 0.3846, 0.6349, 0.0452], ["As", 0.6206, 0.3704, 0.0436], ["As", 0.8877, 0.135, 0.0458], ["As", 0.6246, 0.8803, 0.0431], ["As", 0.8705, 0.625, 0.0379], ["Ga", 0.9828, 0.2876, 0.0022], ["Ga", 0.2497, 0.976, 0.9922], ["Ga", 0.0259, 0.7255, 0.994], ["Ga", 0.2464, 0.5325, 0.0006], ["Ga", 0.511, 0.2207, 0.0002], ["Ga", 0.7308, 0.0401, 0.01], ["Ga", 0.487, 0.7734, 0.9971], ["Ga", 0.7516, 0.4839, 0.9946], ["Sc", 0.1706, 0.5681, 0.9057], ["O", 0.8321, 0.1597, 0.6639], ["O", 0.4822, 0.4005, 0.8662], ["O", 0.6561, 0.1805, 0.8696], ["O", 0.648, 0.1473, 0.4771], ["Y", 0.2643, 0.2893, 0.9395], ["O", 0.8199, 0.5262, 0.5837], ["O", 0.6105, 0.1199, 0.5813], ["O", 0.0013, 0.6005, 0.8877], ["O", 0.3616, 0.155, 0.5362], ["Y", 0.6364, 0.3555, 0.8261], ["Sc", 0.9166, 0.0216, 0.6997], ["Sc", 0.9887, 0.5894, 0.5747], ["O", 0.5866, 0.5152, 0.615], ["O", 0.671, 0.4468, 0.6953], ["O", 0.1524, 0.2287, 0.4887], ["O", 0.3752, 0.3695, 0.4751], ["O", 0.8662, 0.3764, 0.9725], ["Sc", 0.1278, 0.541, 0.7808], ["O", 0.1323, 0.951, 0.5687], ["Y", 0.622, 0.0581, 0.7901], ["O", 0.9856, 0.8799, 0.8309], ["O", 0.4498, 0.121, 0.8181], ["O", 0.3957, 0.2814, 0.6053], ["O", 0.9907, 0.8174, 0.951], ["O", 0.9129, 0.7516, 0.5538], ["O", 0.1385, 0.4903, 0.7169], ["Y", 0.98, 0.3142, 0.9053], ["O", 0.5914, 0.3605, 0.5402], ["O", 0.7143, 0.6836, 0.4917], ["Sc", 0.4755, 0.0703, 0.69], ["Y", 0.9859, 0.2969, 0.5211], ["O", 0.7739, 0.6909, 0.8618], ["O", 0.5876, 0.9592, 0.6596], ["Y", 0.0694, 0.8179, 0.519], ["O", 0.9078, 0.5091, 0.6813], ["Y", 0.6958, 0.2896, 0.9295], ["O", 0.1639, 0.0731, 0.8032], ["O", 0.2417, 0.9439, 0.738], ["O", 0.4644, 0.2488, 0.945], ["O", 0.1627, 0.3928, 0.8939], ["Sc", 0.0989, 0.6016, 0.6645], ["O", 0.8767, 0.8648, 0.4706], ["O", 0.2818, 0.4366, 0.5582], ["O", 0.6273, 0.7413, 0.5697], ["Y", 0.4656, 0.8021, 0.5299], ["Sc", 0.195, 0.0978, 0.5293], ["O", 0.8145, 0.9556, 0.5852], ["Sc", 0.8717, 0.5503, 0.8507], ["O", 0.5764, 0.2079, 0.6692], ["O", 0.322, 0.4763, 0.9519], ["O", 0.1977, 0.7217, 0.7744], ["Sc", 0.3251, 0.8657, 0.9129], ["O", 0.5831, 0.9257, 0.501], ["Sc", 0.7104, 0.0562, 0.6297], ["O", 0.6446, 0.1401, 0.9784], ["O", 0.0456, 0.0072, 0.6537], ["Sc", 0.685, 0.8453, 0.6998], ["O", 0.8154, 0.3098, 0.4904], ["O", 0.7176, 0.7018, 0.6512], ["Y", 0.9804, 0.0658, 0.5936], ["O", 0.4778, 0.9445, 0.8991], ["Sc", 0.8262, 0.0856, 0.873], ["O", 0.1506, 0.3484, 0.7861], ["Y", 0.8256, 0.5402, 0.7434], ["Y", 0.2478, 0.8334, 0.6077], ["O", 0.8185, 0.9078, 0.6646], ["Y", 0.9303, 0.7958, 0.8895], ["O", 0.672, 0.8909, 0.822], ["O", 0.9566, 0.5605, 0.7939], ["O", 0.8831, 0.3422, 0.7464], ["O", 0.0935, 0.4723, 0.6195], ["O", 0.392, 0.9265, 0.5737], ["Sc", 0.5118, 0.3621, 0.6428], ["O", 0.2242, 0.0081, 0.9344], ["Y", 0.7249, 0.2621, 0.7134], ["Sc", 0.3362, 0.063, 0.7756], ["O", 0.4666, 0.582, 0.5088], ["O", 0.9798, 0.6904, 0.6317], ["O", 0.3048, 0.6873, 0.9022], ["Y", 0.0066, 0.2011, 0.7898], ["Y", 0.2995, 0.3664, 0.8332], ["O", 0.8055, 0.3919, 0.8681], ["Sc", 0.1187, 0.89, 0.7861], ["O", 0.4061, 0.4294, 0.6851], ["O", 0.0474, 0.0132, 0.4986], ["Y", 0.1896, 0.0865, 0.6882], ["O", 0.2242, 0.7299, 0.6681], ["Sc", 0.2109, 0.3374, 0.6071], ["O", 0.252, 0.8922, 0.8513], ["Sc", 0.7019, 0.2201, 0.5364], ["Y", 0.0108, 0.3433, 0.6919], ["Y", 0.6596, 0.5513, 0.5418], ["O", 0.2898, 0.7899, 0.4995], ["O", 0.0297, 0.1602, 0.7231], ["O", 0.3604, 0.8606, 0.9781], ["O", 0.2847, 0.1946, 0.8782], ["Y", 0.7528, 0.8533, 0.5279], ["O", 0.9827, 0.9197, 0.7477], ["Y", 0.5111, 0.5306, 0.7322], ["Sc", 0.2858, 0.3541, 0.7244], ["O", 0.4819, 0.9785, 0.7452], ["Sc", 0.8465, 0.7925, 0.6181], ["O", 0.015, 0.1628, 0.8632], ["O", 0.185, 0.2799, 0.6684], ["O", 0.8629, 0.2013, 0.5636], ["O", 0.1158, 0.2087, 0.5738], ["Sc", 0.2875, 0.6028, 0.5421], ["O", 0.5554, 0.7217, 0.9485], ["O", 0.7927, 0.9321, 0.9008], ["O", 0.8379, 0.0844, 0.8079], ["O", 0.4967, 0.7037, 0.6874], ["O", 0.1236, 0.656, 0.4738], ["O", 0.3844, 0.425, 0.7709], ["Sc", 0.4145, 0.3279, 0.5382], ["O", 0.4535, 0.6912, 0.773], ["O", 0.5169, 0.6867, 0.8612], ["O", 0.6498, 0.4774, 0.9485], ["Y", 0.4712, 0.1295, 0.8856], ["O", 0.3844, 0.69, 0.5862], ["O", 0.6675, 0.5169, 0.7863], ["O", 0.8482, 0.1858, 0.9229], ["Sc", 0.762, 0.5328, 0.6433], ["Sc", 0.4357, 0.0877, 0.5905], ["O", 0.0038, 0.4878, 0.5157], ["O", 0.1281, 0.6104, 0.9717], ["O", 0.6349, 0.244, 0.7715], ["Sc", 0.8455, 0.9081, 0.787], ["Y", 0.6304, 0.8292, 0.8938], ["O", 0.2291, 0.5487, 0.836], ["Y", 0.3323, 0.7097, 0.8302], ["O", 0.0846, 0.2483, 0.9594], ["O", 0.3372, 0.1777, 0.7279], ["Sc", 0.1673, 0.0625, 0.8675], ["Y", 0.4872, 0.5576, 0.9157], ["O", 0.345, 0.0362, 0.6483], ["O", 0.1492, 0.691, 0.5662], ["Y", 0.3375, 0.7807, 0.7224], ["Sc", 0.5374, 0.684, 0.6254], ["O", 0.7454, 0.9926, 0.7367], ["Y", 0.6312, 0.7068, 0.8046], ["O", 0.7539, 0.7397, 0.7494]]}, "structure_after_r2scan": {"lattice_angstrom": [[11.336, 0.0, 0.0], [0.0, 11.336, 0.0], [0.0, 0.0, 31.649]], "sites_fractional": [["Ga", 0.9665, 0.984, 0.4506], ["Ga", 0.2619, 0.2651, 0.4473], ["Ga", 0.0259, 0.5245, 0.459], ["Ga", 0.237, 0.7384, 0.4455], ["Ga", 0.5596, 0.0161, 0.4553], ["Ga", 0.7361, 0.2485, 0.4437], ["Ga", 0.458, 0.4933, 0.4566], ["Ga", 0.7704, 0.743, 0.4422], ["As", 0.1258, 0.384, 0.4061], ["As", 0.3862, 0.1163, 0.4108], ["As", 0.1205, 0.8827, 0.4052], ["As", 0.373, 0.6256, 0.4032], ["As", 0.6121, 0.3884, 0.4075], ["As", 0.8728, 0.1266, 0.4028], ["As", 0.6349, 0.8735, 0.4023], ["As", 0.8883, 0.6094, 0.4035], ["Ga", 0.0037, 0.2536, 0.3598], ["Ga", 0.255, 0.0036, 0.3612], ["Ga", 0.0023, 0.7499, 0.3595], ["Ga", 0.2482, 0.5007, 0.358], ["Ga", 0.498, 0.2494, 0.3617], ["Ga", 0.752, 0.0002, 0.3569], ["Ga", 0.5023, 0.7529, 0.3588], ["Ga", 0.7473, 0.4972, 0.3598], ["As", 0.125, 0.125, 0.3134], ["As", 0.375, 0.375, 0.3134], ["As", 0.125, 0.625, 0.3134], ["As", 0.375, 0.875, 0.3134], ["As", 0.625, 0.125, 0.3134], ["As", 0.875, 0.375, 0.3134], ["As", 0.625, 0.625, 0.3134], ["As", 0.875, 0.875, 0.3134], ["Ga", 0.0, 0.0, 0.2686], ["Ga", 0.25, 0.25, 0.2686], ["Ga", 0.0, 0.5, 0.2686], ["Ga", 0.25, 0.75, 0.2686], ["Ga", 0.5, 0.0, 0.2686], ["Ga", 0.75, 0.25, 0.2686], ["Ga", 0.5, 0.5, 0.2686], ["Ga", 0.75, 0.75, 0.2686], ["As", 0.125, 0.375, 0.2239], ["As", 0.375, 0.125, 0.2239], ["As", 0.125, 0.875, 0.2239], ["As", 0.375, 0.625, 0.2239], ["As", 0.625, 0.375, 0.2239], ["As", 0.875, 0.125, 0.2239], ["As", 0.625, 0.875, 0.2239], ["As", 0.875, 0.625, 0.2239], ["Ga", 0.0, 0.25, 0.1791], ["Ga", 0.25, 0.0, 0.1791], ["Ga", 0.0, 0.75, 0.1791], ["Ga", 0.25, 0.5, 0.1791], ["Ga", 0.5, 0.25, 0.1791], ["Ga", 0.75, 0.0, 0.1791], ["Ga", 0.5, 0.75, 0.1791], ["Ga", 0.75, 0.5, 0.1791], ["As", 0.125, 0.125, 0.1343], ["As", 0.375, 0.375, 0.1343], ["As", 0.125, 0.625, 0.1343], ["As", 0.375, 0.875, 0.1343], ["As", 0.625, 0.125, 0.1343], ["As", 0.875, 0.375, 0.1343], ["As", 0.625, 0.625, 0.1343], ["As", 0.875, 0.875, 0.1343], ["Ga", 0.0045, 0.9944, 0.089], ["Ga", 0.247, 0.2513, 0.089], ["Ga", 0.994, 0.5074, 0.0875], ["Ga", 0.2496, 0.7524, 0.0885], ["Ga", 0.4964, 0.0006, 0.0888], ["Ga", 0.747, 0.2524, 0.0897], ["Ga", 0.5016, 0.4974, 0.0889], ["Ga", 0.7538, 0.7463, 0.0862], ["As", 0.1265, 0.3837, 0.0457], ["As", 0.3603, 0.1158, 0.0415], ["As", 0.1211, 0.8682, 0.0412], ["As", 0.3803, 0.6277, 0.0452], ["As", 0.6184, 0.3678, 0.0427], ["As", 0.8855, 0.1316, 0.0461], ["As", 0.6219, 0.8744, 0.0424], ["As", 0.8711, 0.6238, 0.0345], ["Ga", 0.9803, 0.2816, 0.002], ["Ga", 0.2533, 0.9749, 0.9924], ["Ga", 0.035, 0.7221, 0.9902], ["Ga", 0.2455, 0.5182, 0.0005], ["Ga", 0.5071, 0.2165, 0.9999], ["Ga", 0.729, 0.0354, 0.0107], ["Ga", 0.4819, 0.7637, 0.997], ["Ga", 0.7501, 0.4743, 0.9921], ["Sc", 0.1611, 0.5545, 0.9059], ["O", 0.8155, 0.1424, 0.6654], ["O", 0.4741, 0.3882, 0.8649], ["O", 0.6451, 0.1618, 0.8688], ["O", 0.6476, 0.1402, 0.476], ["Y", 0.2581, 0.2718, 0.9385], ["O", 0.8166, 0.5165, 0.5829], ["O", 0.6091, 0.1111, 0.5808], ["O", 0.9906, 0.5808, 0.8877], ["O", 0.3619, 0.1478, 0.535], ["Y", 0.6271, 0.3372, 0.8252], ["Sc", 0.9063, 0.0062, 0.6978], ["Sc", 0.9882, 0.5766, 0.5752], ["O", 0.5789, 0.5025, 0.6135], ["O", 0.6536, 0.428, 0.6932], ["O", 0.1514, 0.2131, 0.4859], ["O", 0.3721, 0.3624, 0.4746], ["O", 0.8646, 0.3668, 0.971], ["Sc", 0.12, 0.532, 0.7801], ["O", 0.1383, 0.9413, 0.567], ["Y", 0.6105, 0.038, 0.7895], ["O", 0.9722, 0.8561, 0.8278], ["O", 0.4386, 0.0935, 0.8179], ["O", 0.3909, 0.2709, 0.605], ["O", 0.0298, 0.8044, 0.942], ["O", 0.9121, 0.7409, 0.5545], ["O", 0.1294, 0.4826, 0.7162], ["Y", 0.9712, 0.2993, 0.9053], ["O", 0.5892, 0.3518, 0.5387], ["O", 0.71, 0.6744, 0.4905], ["Sc", 0.4642, 0.0542, 0.6888], ["Y", 0.9852, 0.2842, 0.5189], ["O", 0.7657, 0.6724, 0.8607], ["O", 0.5771, 0.944, 0.6582], ["Y", 0.0685, 0.8071, 0.5196], ["O", 0.8912, 0.4844, 0.6803], ["Y", 0.6857, 0.2748, 0.9281], ["O", 0.1527, 0.0559, 0.8026], ["O", 0.2277, 0.9321, 0.7363], ["O", 0.46, 0.2338, 0.9438], ["O", 0.1552, 0.3792, 0.8937], ["Sc", 0.1057, 0.5938, 0.6634], ["O", 0.8719, 0.8571, 0.4703], ["O", 0.2792, 0.4277, 0.558], ["O", 0.6257, 0.7295, 0.5694], ["Y", 0.4649, 0.7917, 0.5288], ["Sc", 0.1959, 0.0893, 0.5288], ["O", 0.8103, 0.9425, 0.5853], ["Sc", 0.8636, 0.5325, 0.8496], ["O", 0.5622, 0.1935, 0.6695], ["O", 0.3193, 0.458, 0.9524], ["O", 0.1911, 0.7105, 0.7742], ["Sc", 0.314, 0.8515, 0.9144], ["O", 0.5833, 0.9166, 0.5003], ["Sc", 0.7045, 0.038, 0.6295], ["O", 0.6417, 0.1355, 0.98], ["O", 0.0327, 0.9976, 0.6506], ["Sc", 0.6712, 0.8249, 0.6989], ["O", 0.8129, 0.3047, 0.49], ["O", 0.7134, 0.684, 0.6505], ["Y", 0.9778, 0.0504, 0.588], ["O", 0.4697, 0.9238, 0.8988], ["Sc", 0.8175, 0.0683, 0.8724], ["O", 0.1441, 0.3343, 0.7831], ["Y", 0.8158, 0.5252, 0.7426], ["Y", 0.2538, 0.8306, 0.6077], ["O", 0.8064, 0.8913, 0.6643], ["Y", 0.9262, 0.779, 0.8876], ["O", 0.6622, 0.8724, 0.8217], ["O", 0.948, 0.5462, 0.7927], ["O", 0.8716, 0.3255, 0.7472], ["O", 0.0944, 0.4657, 0.6184], ["O", 0.394, 0.9202, 0.5713], ["Sc", 0.5048, 0.3519, 0.6446], ["O", 0.236, 0.0145, 0.9349], ["Y", 0.7123, 0.2466, 0.7133], ["Sc", 0.3231, 0.0491, 0.774], ["O", 0.4622, 0.574, 0.5087], ["O", 0.9777, 0.6761, 0.6332], ["O", 0.2979, 0.6724, 0.9023], ["Y", 0.9946, 0.1844, 0.7895], ["Y", 0.2901, 0.355, 0.8328], ["O", 0.7986, 0.3733, 0.8661], ["Sc", 0.1054, 0.8747, 0.7835], ["O", 0.3933, 0.4206, 0.6848], ["O", 0.0271, 0.0118, 0.5041], ["Y", 0.1777, 0.074, 0.6863], ["O", 0.2296, 0.7212, 0.6674], ["Sc", 0.2075, 0.327, 0.6069], ["O", 0.2401, 0.8799, 0.854], ["Sc", 0.6999, 0.2114, 0.5359], ["Y", 0.0024, 0.3313, 0.6939], ["Y", 0.6578, 0.5408, 0.5407], ["O", 0.2871, 0.7808, 0.4993], ["O", 0.0191, 0.1433, 0.7226], ["O", 0.3537, 0.8504, 0.9789], ["O", 0.2774, 0.1847, 0.8751], ["Y", 0.7507, 0.8415, 0.5283], ["O", 0.9697, 0.9002, 0.7451], ["Y", 0.5009, 0.5166, 0.7325], ["Sc", 0.2757, 0.3401, 0.7246], ["O", 0.4652, 0.9574, 0.7433], ["Sc", 0.8434, 0.7767, 0.6187], ["O", 0.0061, 0.1462, 0.8629], ["O", 0.175, 0.2675, 0.6681], ["O", 0.862, 0.192, 0.5621], ["O", 0.1157, 0.1994, 0.5722], ["Sc", 0.2869, 0.5944, 0.5428], ["O", 0.5483, 0.7068, 0.9489], ["O", 0.7891, 0.9127, 0.9007], ["O", 0.8282, 0.0658, 0.8071], ["O", 0.5006, 0.6989, 0.6881], ["O", 0.1166, 0.6531, 0.4722], ["O", 0.3773, 0.4091, 0.7705], ["Sc", 0.4126, 0.3206, 0.5382], ["O", 0.4441, 0.6756, 0.7732], ["O", 0.5088, 0.6709, 0.8613], ["O", 0.6474, 0.4639, 0.9461], ["Y", 0.4596, 0.1084, 0.8853], ["O", 0.3839, 0.6847, 0.586], ["O", 0.6576, 0.4987, 0.7846], ["O", 0.8382, 0.1707, 0.922], ["Sc", 0.7522, 0.5142, 0.6418], ["Sc", 0.4349, 0.0806, 0.5896], ["O", 0.0052, 0.4768, 0.5152], ["O", 0.1264, 0.5947, 0.9717], ["O", 0.6223, 0.2241, 0.7712], ["Sc", 0.8323, 0.8878, 0.785], ["Y", 0.6235, 0.8111, 0.8939], ["O", 0.2191, 0.5367, 0.8353], ["Y", 0.3231, 0.6979, 0.8311], ["O", 0.0785, 0.2357, 0.9592], ["O", 0.327, 0.1632, 0.7264], ["Sc", 0.1614, 0.0502, 0.8668], ["Y", 0.4796, 0.5421, 0.9158], ["O", 0.3339, 0.0179, 0.6466], ["O", 0.1472, 0.6816, 0.5661], ["Y", 0.338, 0.7751, 0.723], ["Sc", 0.5348, 0.6723, 0.6248], ["O", 0.7297, 0.9714, 0.7364], ["Y", 0.6223, 0.688, 0.805], ["O", 0.7446, 0.7226, 0.7494]]}, "definitions": "The barrier for holes is the channel's valence edge less the insulator's, and that for electrons is the insulator's conduction edge less the channel's. By our own rule, the glass's valence edge passes over one filled level for every 20 anions, which in oxides usually puts it 0.2 to 0.7 eV under the highest, and with nitrogen can put it further. Its conduction edge passes over up to as many empty levels that are spread over fewer than ten atoms.", "run_times": ["r²SCAN and HSE06 on the channel's crystal in our DFT code (8 atoms): 46 s on 16 vCPUs (Intel Xeon).", "melt, quench and vibrations of the glass with PET-MAD, 6 runs (100 atoms): 1,968 to 2,043 s each on 4 vCPUs (AMD EPYC).", "r²SCAN relaxation of the glass in our DFT code, 6 runs (100 atoms): 74 to 296 s each on 16 vCPUs (AMD EPYC).", "levels of the glass in our DFT code, once with HSE06 and twice with dielectric-dependent PBE0, 6 runs (100 atoms): 212 to 437 s each on 16 vCPUs (AMD EPYC, Intel Xeon).", "melt and quench of the insulator on the channel with PET-MAD, 10 runs (230 atoms): 537 to 1,473 s each on 16 vCPUs (AMD EPYC, Intel Xeon).", "r²SCAN relaxation of the stack in our DFT code, 10 runs (230 atoms): 190 to 780 s each on 16 vCPUs (AMD EPYC, Intel Xeon)."]}